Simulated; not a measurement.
{"material": "amorphous SiO₂/largely crystalline HfO₂ with an oxide layer of 75% Ta and 25% Ga", "family": "dipole layers between amorphous silica and largely crystalline hafnia", "design": {"dopant": "Ga", "codopant": "Ta", "share": 75}, "added_cations_1e14_per_cm2": {"Ga": 1.81, "Ta": 5.44}, "method": "Learned potentials made this structure. NEP89 quenched the two films, and PET-MAD relaxed them, and then, with every mass set to 25 u, melted the middle of the stack at 5000 K, held it at 3200 K for 4.5 ps, cooled it to 1400 K in 9 ps and then to 100 K, and relaxed it. r²SCAN at 500 eV (PAW, Γ point, dipole correction) then relaxed it for up to 12 steps, towards 0.12 eV/Å. Atoms tagged 0 stayed where the potentials put them, and those tagged 2 moved as one body. The undoped stacks' and crystalline oxides' values were calculated beforehand in the DFT code, with the same PAW files. A threshold shift is the vacuum step of a blank, which is the same stack with a layer of HfO₂, less this stack's.", "check_against_measurements": "This method missed its check: for six elements, differences between mean shifts were 0.32 V off, where 0.25 was allowed and predicting no change gives 0.44. That supports a large change's direction, and not its size. The other quantities are unchecked. No measured shift was compared for Ga.", "limits": "There is no silicon channel, gate metal or fixed charge, and the layer was put at the interface by hand. The potentials have no explicit long-range electrostatics. PET-MAD's energies favour large dipoles more than r²SCAN's do, so it probably exaggerates differences between layers. The slab's free faces can set its gap. The melt's height is fixed by an assumed volume for each oxide, which the added thickness mostly repeats.", "note": "This is one small glass. Its step scatters from glass to glass by 0.6 to 1.2 V, depending on the layer, so only the mean of many is a prediction. A state's shares are as the DFT code divides it among the atoms, and another division would give other shares.", "zero_of_the_shifts": "The blank only adds HfO₂ to HfO₂, which should shift nothing, yet its vacuum step lies 0.26 ± 0.05 V from that of the stack with no layer, for an unknown cause. So the zero of these shifts is unsure by about that much, and those from the blank were mostly more negative than the measured ones. This layer's mean shift is negative from the blank and positive from the stack with no layer, so the calculation doesn't show which way it moves a threshold.", "threshold_shift_of_all_cells_V": {"mean": -0.124, "standard_error": 0.075, "cells": 127, "mean_from_the_stack_with_no_layer": 0.145}, "r2SCAN": {"vacuum_step_hafnia_less_silica_eV": -2.497, "slab_gap_eV": 3.714, "highest_filled_state_shares": {"O": 0.95, "Si": 0.03, "Hf": 0.02, "Ta": 0.0, "Ga": 0.0}, "lowest_empty_state_shares": {"O": 0.37, "Si": 0.0, "Hf": 0.44, "Ta": 0.18, "Ga": 0.01}, "threshold_shift_V": 0.926, "largest_force_left_eV_per_angstrom": 0.109, "dopants": {"Ga": {"effective_coordination_number": 4.3, "oxygen_bond_angstrom": 1.903, "share_of_its_oxygens_on_Si": 0.0, "share_of_its_oxygens_on_Hf": 0.62}, "Ta": {"effective_coordination_number": 4.49, "oxygen_bond_angstrom": 1.907, "share_of_its_oxygens_on_Si": 0.07, "share_of_its_oxygens_on_Hf": 0.78}}, "Si_O_Si_bridges": 45, "oxygens_on_one_Si": 6, "O_O_bonds": 0}, "structure_from_the_learned_potentials": {"cell_angstrom": [10.5, 10.5, 30.0], "elements": "O Si Si O O Si Si O O Si O O O O O O Si Si O O O O O Si O O O O O Si O O Si Si Si O O O O O Si O Si O O Si O Si O O O O O O Si Si Si O Si O Si O O O O O Si Si Si O O O O O O O Hf O O Hf Hf O Hf O Hf O O Hf O O O Hf O O Hf O Hf O O Hf O O O O Hf O O O Hf Hf O O O Hf O Hf O Hf O O O Hf O Hf O Hf O O O Hf O O Hf O O Hf O Hf O O O Hf O O O O O Ta O Ta Ta O O O O O Ta Ta O O O Ta Ga O Ga O O O O O", "tags": "01110110100100100000110011110000010110001101001101000110001101001101100012212112121121211212222111121122221221122221211121122112121112212211212211111111111111111111111111", "positions_angstrom": [[3.617, 1.126, 7.619], [9.927, 3.92, 11.255], [8.303, 1.556, 12.109], [8.2, 1.088, 10.546], [2.63, 7.328, 5.793], [7.021, 7.096, 12.019], [1.378, 1.96, 10.98], [6.095, 4.151, 6.03], [7.392, 9.626, 17.054], [1.507, 3.139, 6.416], [9.418, 0.23, 6.247], [1.641, 8.107, 10.115], [2.141, 4.634, 6.176], [0.182, 6.115, 6.239], [5.892, 2.966, 10.477], [10.441, 2.784, 6.083], [6.279, 2.517, 6.22], [1.749, 6.162, 6.569], [7.219, 9.412, 7.098], [8.988, 1.961, 8.169], [4.71, 0.808, 11.446], [2.103, 4.617, 13.66], [2.459, 2.173, 5.519], [8.832, 9.543, 7.199], [0.588, 2.607, 15.792], [4.068, 9.015, 10.593], [7.72, 6.554, 10.68], [2.207, 9.886, 11.996], [9.32, 8.074, 6.803], [2.61, 7.685, 8.888], [4.846, 8.746, 6.56], [6.202, 2.205, 7.819], [6.778, 5.261, 7.02], [9.01, 9.22, 12.819], [9.443, 6.507, 7.175], [8.837, 4.114, 10.026], [6.83, 1.936, 12.632], [1.699, 2.822, 8.01], [9.465, 6.393, 8.806], [7.808, 2.2, 5.768], [1.249, 8.626, 11.574], [5.475, 7.108, 11.525], [3.26, 8.761, 6.336], [10.179, 8.966, 11.707], [5.09, 1.649, 5.503], [9.194, 1.832, 6.545], [2.714, 1.691, 10.097], [3.857, 10.011, 11.837], [9.324, 9.931, 8.698], [7.171, 6.118, 13.297], [3.969, 6.852, 9.202], [2.619, 8.9, 7.814], [6.53, 4.688, 8.52], [0.228, 1.056, 10.232], [5.428, 2.204, 11.852], [3.077, 2.262, 8.646], [6.088, 8.315, 7.466], [6.265, 6.781, 6.975], [8.982, 5.741, 10.174], [1.692, 1.877, 12.544], [3.602, 1.123, 5.989], [4.429, 2.927, 12.893], [8.343, 5.433, 6.676], [1.749, 6.509, 8.176], [8.865, 0.323, 13.0], [9.365, 8.482, 14.202], [5.746, 3.326, 8.897], [9.335, 0.91, 9.398], [4.947, 7.755, 10.154], [5.972, 8.356, 9.098], [3.092, 10.142, 5.486], [4.138, 3.494, 8.747], [6.476, 4.201, 18.662], [0.322, 7.928, 22.491], [0.371, 9.679, 24.445], [0.134, 1.061, 18.408], [1.737, 9.678, 22.97], [1.833, 7.624, 18.788], [6.933, 7.257, 18.564], [6.986, 2.671, 22.989], [10.153, 8.231, 15.97], [5.574, 0.926, 22.5], [4.661, 4.013, 17.144], [8.512, 2.239, 17.139], [9.577, 4.422, 24.081], [2.676, 0.86, 15.009], [8.43, 9.675, 24.511], [0.291, 4.495, 20.321], [7.525, 1.094, 19.091], [8.097, 4.421, 22.702], [9.731, 8.267, 18.132], [6.986, 6.172, 22.989], [3.172, 9.676, 24.505], [8.431, 6.175, 24.511], [1.736, 2.677, 22.968], [6.739, 9.553, 20.89], [8.99, 10.339, 18.204], [3.453, 3.468, 15.797], [9.279, 3.105, 20.13], [6.989, 9.673, 22.984], [1.629, 9.69, 20.812], [4.279, 0.763, 19.85], [5.616, 2.671, 24.461], [5.57, 4.421, 22.502], [1.736, 6.178, 22.97], [2.852, 7.928, 22.686], [6.779, 6.102, 20.886], [8.1, 7.923, 22.697], [9.576, 7.924, 24.08], [1.054, 0.777, 16.369], [3.93, 4.104, 19.227], [5.571, 7.917, 22.502], [8.43, 2.671, 24.514], [9.578, 0.924, 24.08], [5.616, 6.17, 24.461], [5.827, 7.788, 20.319], [0.32, 4.426, 22.489], [6.079, 0.888, 20.488], [5.065, 9.009, 18.754], [2.459, 0.408, 17.798], [0.373, 2.677, 24.446], [2.808, 2.747, 14.007], [6.574, 2.815, 20.835], [4.319, 4.425, 24.083], [5.615, 9.674, 24.452], [0.376, 8.014, 20.118], [3.834, 5.932, 17.421], [2.854, 0.925, 22.684], [1.545, 6.15, 20.869], [4.319, 7.924, 24.083], [9.056, 4.572, 17.885], [1.379, 4.744, 18.685], [0.632, 0.841, 20.358], [2.85, 4.43, 22.687], [0.372, 6.175, 24.447], [3.34, 9.376, 14.907], [0.325, 0.931, 22.489], [4.32, 0.924, 24.081], [8.788, 4.506, 14.992], [1.371, 2.698, 20.829], [8.103, 0.924, 22.694], [5.445, 4.582, 20.397], [3.173, 2.676, 24.497], [3.173, 6.178, 24.502], [9.992, 5.56, 11.499], [1.453, 9.192, 15.652], [4.648, 9.578, 16.422], [8.005, 3.056, 18.757], [4.39, 9.544, 13.278], [4.242, 0.323, 17.997], [6.139, 8.345, 17.109], [6.147, 7.342, 15.587], [7.601, 8.576, 12.311], [6.18, 4.656, 15.952], [8.528, 6.818, 16.392], [1.532, 7.432, 12.652], [2.776, 5.986, 18.95], [7.413, 5.754, 15.144], [9.815, 10.269, 16.348], [0.884, 3.495, 10.749], [9.64, 6.31, 19.913], [1.918, 6.375, 14.138], [8.726, 6.473, 18.273], [5.015, 1.894, 17.48], [9.601, 3.515, 16.258], [0.665, 6.522, 15.481], [4.299, 6.454, 20.218], [3.363, 7.315, 14.768], [9.672, 9.85, 20.116], [9.303, 2.843, 12.29]]}, "structure_after_r2SCAN": {"cell_angstrom": [10.5, 10.5, 30.0], "elements": "O Si Si O O Si Si O O Si O O O O O O Si Si O O O O O Si O O O O O Si O O Si Si Si O O O O O Si O Si O O Si O Si O O O O O O Si Si Si O Si O Si O O O O O Si Si Si O O O O O O O Hf O O Hf Hf O Hf O Hf O O Hf O O O Hf O O Hf O Hf O O Hf O O O O Hf O O O Hf Hf O O O Hf O Hf O Hf O O O Hf O Hf O Hf O O O Hf O O Hf O O Hf O Hf O O O Hf O O O O O Ta O Ta Ta O O O O O Ta Ta O O O Ta Ga O Ga O O O O O", "tags": "01110110100100100000110011110000010110001101001101000110001101001101100012212112121121211212222111121122221221122221211121122112121112212211212211111111111111111111111111", "positions_angstrom": [[3.617, 1.126, 7.619], [9.928, 3.919, 11.264], [8.306, 1.549, 12.1], [8.21, 1.082, 10.544], [2.63, 7.328, 5.793], [7.034, 7.077, 11.954], [1.4, 1.968, 11.014], [6.095, 4.151, 6.03], [7.865, 9.684, 17.02], [1.507, 3.139, 6.416], [9.418, 0.23, 6.247], [1.639, 8.066, 10.123], [2.141, 4.634, 6.176], [0.182, 6.115, 6.239], [5.923, 2.978, 10.472], [10.441, 2.784, 6.083], [6.279, 2.517, 6.22], [1.749, 6.162, 6.569], [7.219, 9.412, 7.098], [8.988, 1.961, 8.169], [4.723, 0.836, 11.438], [2.242, 4.679, 13.7], [2.459, 2.173, 5.519], [8.832, 9.543, 7.199], [1.025, 2.652, 15.598], [4.06, 9.043, 10.524], [7.68, 6.516, 10.602], [2.193, 9.979, 11.868], [9.32, 8.074, 6.803], [2.61, 7.685, 8.888], [4.846, 8.746, 6.56], [6.202, 2.205, 7.819], [6.778, 5.261, 7.02], [9.04, 9.218, 12.779], [9.443, 6.507, 7.175], [8.864, 4.082, 10.01], [6.838, 1.921, 12.635], [1.699, 2.822, 8.01], [9.465, 6.393, 8.806], [7.808, 2.2, 5.768], [1.273, 8.667, 11.549], [5.474, 7.143, 11.525], [3.26, 8.761, 6.336], [10.2, 8.976, 11.669], [5.09, 1.649, 5.503], [9.194, 1.832, 6.545], [2.719, 1.701, 10.103], [3.838, 10.047, 11.755], [9.324, 9.931, 8.698], [7.261, 6.059, 13.191], [3.969, 6.852, 9.202], [2.619, 8.9, 7.814], [6.53, 4.688, 8.52], [0.228, 1.088, 10.254], [5.454, 2.226, 11.839], [3.077, 2.262, 8.646], [6.088, 8.315, 7.466], [6.265, 6.781, 6.975], [8.97, 5.711, 10.148], [1.762, 1.913, 12.584], [3.602, 1.123, 5.989], [4.475, 2.988, 12.863], [8.343, 5.433, 6.676], [1.749, 6.509, 8.176], [8.854, 0.308, 12.993], [9.474, 8.518, 14.165], [5.746, 3.326, 8.897], [9.347, 0.912, 9.392], [4.94, 7.764, 10.139], [5.972, 8.356, 9.098], [3.092, 10.142, 5.486], [4.138, 3.494, 8.747], [7.016, 4.256, 18.548], [0.894, 8.0, 22.388], [0.942, 9.752, 24.343], [0.57, 1.166, 18.333], [2.308, 9.75, 22.868], [2.39, 7.693, 18.692], [7.46, 7.294, 18.568], [7.557, 2.743, 22.887], [10.401, 8.351, 15.872], [6.146, 0.998, 22.398], [5.068, 3.977, 17.055], [8.983, 2.436, 16.904], [10.149, 4.494, 23.979], [3.065, 0.863, 15.0], [9.001, 9.748, 24.408], [0.856, 4.556, 20.221], [8.095, 1.223, 18.968], [8.668, 4.493, 22.6], [10.198, 8.291, 18.049], [7.557, 6.244, 22.886], [3.744, 9.748, 24.402], [9.003, 6.247, 24.408], [2.308, 2.749, 22.865], [7.311, 9.634, 20.769], [9.464, 10.372, 18.193], [3.782, 3.492, 15.785], [9.826, 3.243, 19.976], [7.56, 9.745, 22.882], [2.223, 9.741, 20.719], [4.864, 0.66, 19.746], [6.187, 2.743, 24.359], [6.142, 4.493, 22.4], [2.307, 6.25, 22.868], [3.423, 8.0, 22.584], [7.321, 6.176, 20.804], [8.672, 7.995, 22.595], [10.147, 7.996, 23.978], [1.476, 0.821, 16.339], [4.471, 4.143, 19.166], [6.143, 7.989, 22.4], [9.002, 2.743, 24.412], [10.149, 0.997, 23.977], [6.188, 6.242, 24.359], [6.346, 7.862, 20.232], [0.892, 4.499, 22.387], [6.638, 0.967, 20.367], [5.587, 8.946, 18.598], [2.914, 0.426, 17.783], [0.944, 2.749, 24.344], [2.898, 2.78, 14.035], [7.108, 2.884, 20.76], [4.89, 4.497, 23.98], [6.186, 9.746, 24.349], [0.956, 8.051, 20.038], [4.395, 5.972, 17.346], [3.426, 0.998, 22.582], [2.121, 6.22, 20.773], [4.89, 7.996, 23.98], [9.605, 4.727, 17.734], [1.942, 4.804, 18.59], [1.245, 0.892, 20.234], [3.421, 4.502, 22.584], [0.943, 6.247, 24.345], [3.681, 9.331, 14.925], [0.896, 1.003, 22.386], [4.892, 0.996, 23.979], [9.194, 4.772, 14.888], [1.941, 2.752, 20.727], [8.674, 0.996, 22.592], [6.015, 4.648, 20.298], [3.745, 2.749, 24.395], [3.745, 6.25, 24.4], [9.948, 5.56, 11.503], [1.765, 9.249, 15.618], [5.136, 9.574, 16.319], [8.581, 3.183, 18.562], [4.391, 9.475, 13.156], [4.725, 0.28, 17.871], [6.724, 8.288, 17.009], [6.41, 7.395, 15.408], [7.647, 8.534, 12.294], [6.554, 4.63, 15.828], [8.635, 7.031, 16.394], [1.623, 7.552, 12.698], [3.339, 6.052, 18.863], [7.655, 5.843, 15.023], [10.203, 10.375, 16.314], [0.902, 3.509, 10.811], [10.213, 6.368, 19.841], [2.094, 6.445, 14.127], [9.233, 6.551, 18.22], [5.475, 1.879, 17.398], [10.066, 3.679, 16.017], [0.874, 6.618, 15.51], [4.843, 6.502, 20.138], [3.592, 7.284, 14.766], [10.277, 9.892, 20.045], [9.301, 2.839, 12.304]]}, "run_times": ["melt and quench of 2 cells with the learned potential PET-MAD, 64 runs (170 atoms): 2,412 to 5,219 s each on 4 vCPUs (AMD EPYC, Intel Xeon).", "r²SCAN relaxation, 128 runs (170 atoms): 120 to 754 s each on 16 vCPUs (AMD EPYC, Intel Xeon).", "HSE06 single point, 4 runs (170 atoms): 473 to 785 s each on 16 vCPUs (AMD EPYC, Intel Xeon)."]}